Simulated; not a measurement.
{"formula": "CeNiGa6", "space_group": "P4/mmm", "property": "surface energy and work function", "of": {"face": "(1 0 2)", "termination": "Ga, with 2 Ga at 0.41 Å beneath it as cut"}, "method": {"name": "r²SCAN on a slab", "program": "dft", "known_error": "In our r²SCAN tests on four faces of Fe and Ni, work functions were 0.25 to 1.0 eV too low, and Fe's mean surface energy matched measurement; other magnets' are untested."}, "notes": ["The slab was started in the crystal's magnetic order, and no other was tried at the face.", "Its f electrons can settle in other orbitals than the crystal's, which isn't checked directly. In our tests that moved a metal's surface energy by about 0.1 J/m², and made an oxide's far too high.", "The surface stress is rough: in our test on one face of a metal, it went from 0.8 to 1.9 N/m with the mesh and the thickness.", "The moments are sizes, for each element's outermost atoms, however deep those lie. Each is within a sphere whose radius is about 0.4 of its atom's shortest bond, so a change in that bond at the face changes the value by that alone.", "The cut breaks 20.3 Ce–Ga (3.24 to 3.38 Å), 16.3 Ga–Ga (2.39 to 3.01 Å) and 4.1 Ni–Ga (2.48 Å) bonds per nm², for the two new faces together.", "The slab is bare and stoichiometric. A learned potential (PET-OMat) chose its cut and starting positions, from which r²SCAN relaxed it. A reconstruction may have been missed, and no other thickness was tried.", "The remaining notes are on the crystal's structure and ground state.", "r²SCAN leaves the 4f electron of trivalent Ce at the Fermi level, which can make an insulator a metal. A partly filled 4f shell has several states in r²SCAN, and a calculation can end in one that is up to 0.1 eV per atom above the lowest.", "r²SCAN can give a metal moments that are too large, or that the real one lacks, and can choose the wrong order."], "caution": "Some of these results are doubtful; see the notes after them.", "values": {"surface_energy_J_per_m2": 0.98, "work_function_eV": 4.36, "tensile_surface_stress_averaged_over_directions_N_per_m": 1.2, "outer_atoms_move_out_from_slab_middle_A": {"Ga": -0.41}, "moment_within_spheres_of_topmost_atoms_μB": {"Ce": 0.96}, "their_moment_within_spheres_in_the_crystal_μB": {"Ce": 0.98}}, "structure": {"cell": {"a": 4.253, "c": 7.821}, "sites": [["Ce", "1a", 0, 0, 0], ["Ni", "1b", 0, 0, 0.5], ["Ga", "2h", 0.5, 0.5, 0.1527], ["Ga", "4i", 0, 0.5, 0.3362]], "relaxed_in": "r²SCAN", "starting_structure": "a calculated one from the Materials Project", "slab": {"atoms": 64, "thickness_A": 11.5, "surface_cell": {"a": 8.51, "b": 11.56, "gamma": 90.0}}}, "ground_state": {"method": "r²SCAN", "program": "dft", "energy_above_hull_meV_per_atom": 0, "magnetic_order": "antiferromagnetic", "kind_of_order_is_decided_in_this_method": false}, "notes_on_the_results": {"notes": ["Those differ slightly, which adds to the error of any difference between the runs, and can by itself fail a check.", "The remaining notes are on the crystal's structure and ground state.", "The magnetic order is undecided, since the states that were compared may fill their orbitals differently."]}, "run_times": {"this_property": ["The learned potential PET-OMat, first guess at the structure, which DFT may not use (16 atoms): 11 s on 4 vCPUs (AMD EPYC).", "The learned potential PET-OMat, screening and relaxations of candidate slabs, 3 runs (at most 96 atoms): from 48 s (1 face) to 7.7 min (12 faces) on 16 vCPUs, summing to 10 min.", "r²SCAN relaxation in a fixed cell, 3 runs (spin-polarised, cell with vacuum): from 40 min (64 atoms, 25 k-points, 5 steps) to 70 min (48 atoms, 25 k-points, 7 steps) on 16 vCPUs (Intel Xeon), summing to 2.8 h.", "r²SCAN single point, with its SCF unconverged (64 atoms, 35 k-points, spin-polarised, cell with vacuum): 1.8 h on 16 vCPUs (AMD EPYC).", "r²SCAN single point (64 atoms, 35 k-points, spin-polarised, cell with vacuum): 10 min on one H100 GPU.", "r²SCAN single point (64 atoms, 49 k-points, spin-polarised, cell with vacuum): 26 min on 32 vCPUs (Intel Xeon).", "r²SCAN single point, 3 runs (spin-polarised): from 4.0 min (32 atoms, 441 k-points) to 97 min (48 atoms, 49 k-points, cell with vacuum) on 16 vCPUs (Intel Xeon), summing to 1.8 h.", "r²SCAN single point (16 atoms, 805 k-points, spin-polarised): 11 s on one H100 GPU.", "Together these used 120 vCPU-hours and 11 min of an H100.", "These runs were for 3 cuts of its faces together."]}}